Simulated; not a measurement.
{"formula": "GeF2", "space_group": "P2_12_12_1", "property": "dielectric response", "method": {"name": "r²SCAN perturbation theory for the field, and r²SCAN+rVV10 finite displacements for the vibrations, at 0 K", "program": "dft", "known_error": "In our tests against measurements, in r²SCAN, electronic permittivities of main-group and closed-shell compounds were typically 4% too high (65 crystals), and static ones under 20 were 4% off (85, mostly measured at room temperature)."}, "notes": ["The indices and the reflectance, at normal incidence, hold well below the gap and above the vibrations, and the polarisability is by Clausius and Mossotti's relation. A single permittivity is a mean over directions, and the single index and the reflectance follow from the mean electronic permittivity. The principal indices are listed lowest first, and the birefringence is their spread.", "Tensors have x along a and y in the plane of a and b, and a Born tensor is that of the atom at its site's listed position, with a row for each direction of the field. An element's sites are numbered in the structure's order.", "The listed frequencies are harmonic, at Γ and transverse, with each degenerate set given once. Stability away from Γ wasn't calculated.", "The static permittivity is for a cell that keeps its shape, so it leaves out any part from a piezoelectric strain.", "The remaining notes are on the crystal's structure and ground state.", "The gap of a halide in r²SCAN+rVV10 is typically 25 to 35% too narrow, by our tests."], "values": {"static_permittivity": 18.4, "electronic_permittivity": 3.04, "ionic_permittivity": 15.4, "refractive_index": 1.74, "principal_refractive_indices": [1.702, 1.747, 1.778], "birefringence": 0.076, "reflectance_below_the_gap": 0.073, "electronic_polarisability_Å3_per_formula_unit": 4.42, "static_permittivity_tensor": [[9.5, 0, 0], [0, 23.4, 0], [0, 0, 22.3]], "electronic_permittivity_tensor": [[2.9, 0, 0], [0, 3.16, 0], [0, 0, 3.05]], "born_charges_e": [{"site": "Ge", "mean": 2.8, "tensor": [[2.7, 0.29, -0.07], [0.19, 2.9, -0.04], [-0.13, -0.3, 2.81]]}, {"site": "F1", "mean": -1.34, "tensor": [[-1.39, -0.55, -0.59], [-0.43, -1.21, -0.35], [-0.85, -0.61, -1.43]]}, {"site": "F2", "mean": -1.46, "tensor": [[-1.31, 0.72, 0.47], [1.15, -1.69, -0.89], [0.82, -0.86, -1.38]]}], "infrared_active_frequencies_cm-1": [46, 78, 80, 99, 106, 111, 132, 149, 151, 171, 179, 198, 212, 231, 234, 238, 250, 267, 372, 398, 476, 507, 527, 549], "permittivity_that_each_adds": [4.29, 0.08, 0.52, 3.96, 0.87, 0.0, 0.19, 0.51, 0.46, 1.17, 0.6, 0.09, 0.43, 0.35, 0.02, 0.05, 0.33, 0.01, 0.4, 0.63, 0.09, 0.25, 0.01, 0.04], "other_optical_frequencies_cm-1": [46, 60, 96, 105, 130, 199, 248, 347, 462], "highest_polar_longitudinal_frequency_cm-1": 595}, "structure": {"cell": {"a": 4.458, "b": 5.118, "c": 8.02}, "sites": [["Ge", "4a", 0.2479, 0.0052, 0.1271], ["F", "4a", 0.0399, 0.5886, 0.5275], ["F", "4a", 0.0691, 0.2337, 0.2841]], "relaxed_in": "r²SCAN+rVV10", "starting_structure": "a measured one from the Crystallography Open Database"}, "ground_state": {"method": "r²SCAN+rVV10", "program": "dft", "energy_above_hull_meV_per_atom": 21, "magnetic_order": "none"}, "notes_on_the_results": {"notes": ["Of the 15.4 that the ions add to the mean permittivity, 4.29 comes from the vibration at 46 cm⁻¹ (kinetic energy 71% Ge and 29% F) and 3.96 from that at 99 cm⁻¹ (58% F and 42% Ge). The polar vibrations' mean frequency, weighted by what each adds and taken over inverse squares, is 75 cm⁻¹.", "The lowest optical vibration's kinetic energy is 64% Ge and 36% F, and the highest one's 79% F and 21% Ge.", "The remaining notes are on the crystal's structure and ground state.", "Its volume ends 9% smaller than in the measured structure from which it began. The calculation leaves out thermal and zero-point expansion."]}, "run_times": {"this_property": ["r²SCAN+rVV10 finite-difference Γ-point phonons with their ground state (12 atoms, 48 k-points): 40 s on 16 vCPUs (AMD EPYC).", "r²SCAN DFPT permittivity and Born charges with their ground state (12 atoms, 48 k-points, further k-points of its own for the field's response): 9 s on 16 vCPUs (AMD EPYC).", "Together these used 13 vCPU-minutes."]}}